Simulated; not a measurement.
{"formula": "Y2GeCl2", "space_group": "R-3m", "property": "effective masses", "method": {"name": "r²SCAN+rVV10 without spin–orbit coupling or phonons, as the bare bands' conductivity masses, averaged over each edge's carriers at 300 K", "program": "The DFT code and BoltzTraP2 26.3.1", "known_error": "In our tests against HSE06 with spin–orbit coupling, r²SCAN's mean masses were 8% off for the electrons of 12 semiconductors and 13% off for the holes of nine, which were mostly too light."}, "notes": ["A carrier's mass is the harmonic mean over directions.", "The distance to the next band is the least at one k-point, among the states within 0.1 eV of the edge.", "Spin–orbit coupling splits a degenerate valence top, and can make the holes' density-of-states mass lighter.", "Coordinates of k are in the reciprocal axes of the conventional cell."], "caution": "The crystal's structure or ground state is in some doubt; see the notes after the results.", "structure": {"cell": {"a": 4.06, "c": 27.629}, "sites": [["Y", "6c", 0, 0, 0.3917], ["Ge", "3a", 0, 0, 0], ["Cl", "6c", 0, 0, 0.2186]], "relaxed_in": "r²SCAN+rVV10", "starting_structure": "a calculated one, made by putting other elements into a structure from the Materials Project or the Crystallography Open Database and relaxing it with the learned potential PET-OMat"}, "values": {"electron_mass_mₑ": 0.36, "electron_masses_by_direction_mₑ": {"in the ab plane": 0.25, "along c": 4.8}, "electron_density_of_states_mass_mₑ": 1.7, "effective_density_of_conduction_states_at_300_K_per_cm3": 5.5e+19, "conduction_bottom_at": "zone-boundary point k = (0, 0.5, 1)", "distance_to_the_next_conduction_band_eV": 2.05, "hole_mass_mₑ": 1.0, "hole_masses_by_direction_mₑ": {"in the ab plane": 0.69, "along c": 20}, "hole_density_of_states_mass_mₑ": 2.5, "effective_density_of_valence_states_at_300_K_per_cm3": 9.7e+19, "valence_top_at": "Γ", "distance_to_the_next_valence_band_eV": 0.0}, "ground_state": {"method": "r²SCAN+rVV10", "program": "dft", "energy_above_hull_meV_per_atom": 0, "magnetic_order": "none"}, "notes_on_the_results": {"notes": ["Two bands meet at the valence top, to within 5 meV.", "The remaining notes are on the crystal's structure and ground state.", "In r²SCAN+rVV10, a gap as narrow as this crystal's is often half the real one, or less."]}, "run_times": {"this_property": ["r²SCAN+rVV10 single point with band energies, 2 runs (5 atoms, 242 k-points): 9 s (bands at 50 k-points) and 13 s (bands at 169 k-points) on 4 vCPUs (Intel Xeon).", "r²SCAN+rVV10 single point with band energies, 4 runs (5 atoms, 242 k-points): from 5 s (bands at 253 k-points) to 12 s (bands at 320 k-points) on 16 vCPUs (Intel Xeon), summing to 31 s.", "BoltzTraP2, band interpolation and Boltzmann transport (5 atoms, 3 bands, 687 irreducible k-points): 38 s on 4 vCPUs (AMD EPYC).", "Together these used 12 vCPU-minutes."]}}